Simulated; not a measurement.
{"formula": "LaY3Sc4O12", "space_group": "Pm", "property": "Seebeck coefficient against doping and temperature", "of": {"carriers": "holes"}, "method": {"name": "Boltzmann equation at a constant relaxation time, on r²SCAN's bands with spin–orbit coupling", "program": "The DFT code and BoltzTraP2 26.3.1", "known_error": "In our only tests with gaps over 1 eV in r²SCAN, on three oxides and TiCoSb, whose gaps reach 2.2 eV, it fell short of all 14 measured coefficients, typically by a third."}, "notes": ["BoltzTraP2 interpolated the bands from 147 k-points that symmetry leaves distinct, and misses further points near the edges by about 1 meV.", "Each mass is that of one parabolic band with as many holes and the same conductivity or Seebeck coefficient.", "The values without an axis are for grains of all orientations side by side. In so low a symmetry the axes are the conductivity's principal ones, which are found anew at each doping and temperature.", "While one sign of carrier conducts, the coefficient depends on how the relaxation time changes with energy, and not on its length. The second set of values has scattering in proportion to the density of states, which in doped crystals missed measurements by more, nearly always falling short, and sometimes had the wrong sign.", "Doping only moves the Fermi level in the static crystal's bands, which is crude at 10²¹ per cm³. Phonon drag and polarons are left out, and whether the crystal can be so doped or so heated isn't calculated.", "The remaining notes are on the crystal's structure and ground state.", "The gap in r²SCAN is typically 20 to 30% too narrow, by our tests."], "caution": "Some of these results are doubtful; see the notes after them.", "values": {"net_doping_per_cm3": [1e+18, 1e+19, 1e+20, 1e+21], "seebeck_coefficient_microvolt_per_K": {"300 K": [618, 421, 242, 121], "600 K": [765, 566, 371, 190], "900 K": [824, 626, 428, 236]}, "seebeck_coefficient_with_scattering_by_density_of_states_microvolt_per_K": {"300 K": [507, 310, 125, -6], "600 K": [648, 450, 254, 78], "900 K": [725, 526, 329, 140]}, "seebeck_coefficient_by_axis_microvolt_per_K": {"best conducting": {"300 K": [595, 398, 215, 91], "600 K": [737, 539, 343, 166], "900 K": [799, 601, 403, 212]}, "second": {"300 K": [663, 468, 288, 149], "600 K": [800, 602, 405, 218], "900 K": [850, 652, 454, 259]}, "third": {"300 K": [665, 469, 292, 158], "600 K": [792, 594, 397, 207], "900 K": [842, 644, 446, 251]}}, "conductivity_over_relaxation_time_1e18_per_ohm_m_s": {"300 K": [0.013, 0.13, 1.1, 7.0], "600 K": [0.0058, 0.058, 0.56, 4.6], "900 K": [0.0037, 0.037, 0.37, 3.3]}, "conductivity_over_relaxation_time_by_axis_1e18_per_ohm_m_s": {"best conducting": {"300 K": [0.026, 0.25, 2.2, 11], "600 K": [0.0093, 0.093, 0.89, 6.8], "900 K": [0.0053, 0.053, 0.52, 4.5]}, "second": {"300 K": [0.0069, 0.069, 0.66, 5.5], "600 K": [0.0044, 0.044, 0.44, 4.0], "900 K": [0.0033, 0.033, 0.33, 3.1]}, "third": {"300 K": [0.0056, 0.056, 0.53, 4.6], "600 K": [0.0036, 0.036, 0.35, 3.2], "900 K": [0.0025, 0.025, 0.25, 2.4]}}, "fermi_level_below_the_valence_band_top_eV": {"300 K": [-0.12, -0.06, 0.01, 0.09], "600 K": [-0.33, -0.21, -0.09, 0.04], "900 K": [-0.57, -0.4, -0.22, -0.03]}, "conductivity_mass_in_electron_masses": {"300 K": [2.2, 2.2, 2.5, 4.0], "600 K": [4.9, 4.9, 5.0, 6.1], "900 K": [7.6, 7.6, 7.7, 8.5]}, "seebeck_mass_in_electron_masses": {"300 K": [2.6, 2.6, 2.9, 4.5], "600 K": [4.1, 4.1, 4.1, 4.4], "900 K": [4.3, 4.3, 4.3, 4.3]}, "highest_power_factor_over_relaxation_time_1e10_W_per_m_K2_s": {"300 K": 10, "600 K": 17, "900 K": 19}, "doping_at_that_power_factor_per_cm3": {"300 K": 1e+21, "600 K": 1e+21, "900 K": 1e+21}, "seebeck_coefficient_at_that_power_factor_microvolt_per_K": {"300 K": 122, "600 K": 190, "900 K": 236}, "gap_of_these_bands_eV": 4.84}, "structure": {"cell": {"a": 5.485, "b": 7.959, "c": 5.741, "beta": 90.03}, "sites": [["La", "1a", -0.0026, 0, -0.0031], ["Y", "1a", 0.4645, 0, 0.5071], ["Y", "1b", 0.5029, 0.5, 0.3874], ["Y", "1b", 0.9655, 0.5, 0.8802], ["Sc", "2c", 0.4833, 0.255, 0.9462], ["Sc", "2c", 0.9872, 0.2538, 0.4437], ["O", "1a", 0.5825, 0, 0.8931], ["O", "1a", 0.8588, 0, 0.4116], ["O", "1b", 0.115, 0.5, 0.5], ["O", "1b", 0.3539, 0.5, 0.0059], ["O", "2c", 0.1847, 0.1944, 0.7431], ["O", "2c", 0.3008, 0.1888, 0.2579], ["O", "2c", 0.6844, 0.3206, 0.645], ["O", "2c", 0.7941, 0.3178, 0.139]], "relaxed_in": "r²SCAN", "starting_structure": "a calculated one from the Materials Project"}, "ground_state": {"method": "r²SCAN", "program": "dft", "energy_above_hull_meV_per_atom": 20, "magnetic_order": "none"}, "notes_on_the_results": {"notes": ["The bands have a gap of 4.84 eV, against a gap of 4.84 eV without spin–orbit coupling. r²SCAN puts empty f bands too low and filled ones too high, so these results would be unreliable if the narrow f bands of La lay near a band edge, which this calculation doesn't tell.", "Within 0.3 eV of their top, the valence bands have maxima at Γ (one valley), at Γ (one valley, 0.09 eV lower), at a point near k = (0.19, 0, −0.12) (2 valleys, in one spin–orbit branch, 0.10 eV lower), at the zone-boundary point k = (0, 0, 0.5) (one valley, in one spin–orbit branch, 0.10 eV lower) and further off at other points. Here k is in the reciprocal axes of the conventional cell. Valleys with a barrier of under 15 meV between them count as one. Where the coupling parts the spins, a valley that is named for a point may lie beside it.", "The highest power factor is sought among the dopings of 10¹⁷ to 10²¹ per cm³ that give the coefficient the carriers' own sign, and leave the Fermi level within 0.5 eV of the gap. At 600 and 900 K it is still rising at one of those limits."]}, "run_times": {"this_property": ["r²SCAN+SOC single point with band energies, 3 runs (20 atoms, 36 k-points): from 16 s (bands at 21 k-points) to 1.7 min (bands at 52 k-points) on 16 vCPUs, summing to 3.5 min.", "BoltzTraP2, band interpolation and Boltzmann transport (20 atoms, 50 bands, 147 irreducible k-points): 19 s on 4 vCPUs (AMD EPYC).", "BoltzTraP2, band interpolation and search for valleys (20 atoms, 50 bands, 147 irreducible k-points): 5 s on 4 vCPUs (AMD EPYC).", "Together these used 57 vCPU-minutes."]}}